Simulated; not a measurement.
{"formula": "AgAlTe2", "space_group": "Pmn2_1", "property": "piezoelectric response", "method": {"name": "r²SCAN+rVV10, from the Berry phases and stresses of strained cells, the Born charges and the vibrations at Γ, at 0 K, with the response to a field in r²SCAN", "program": "dft", "known_error": "In our tests of r²SCAN on three crystals like wurtzite, d₃₃ was 2 to 20% from the measured one, and a soft crystal's coefficients, or those whose electrons' and atoms' parts largely cancel, can be much further off."}, "notes": ["The coefficients are the independent ones of one domain, in Voigt's notation, with x along a and y in the plane of a and b. e is for a held strain, and d for a free crystal. Both change sign in the inverted crystal.", "The values leave out spin–orbit coupling.", "The remaining notes are on the crystal's structure and ground state.", "r²SCAN+rVV10 puts Cu's and Ag's filled d levels too high, so such a compound's gap is typically 0.6 to 1.1 eV too narrow, and can close."], "caution": "Some of these results are doubtful; see the notes after them.", "values": {"largest_longitudinal_e_C_per_m2": 0.12, "largest_longitudinal_d_pC_per_N": 2.4, "largest_shear_d_pC_per_N": 5.7, "size_of_hydrostatic_d_pC_per_N": 0.8, "largest_longitudinal_g_mV_m_per_N": 26.2, "largest_thickness_coupling_k2_percent": 0.2, "largest_shear_thickness_coupling_k2_percent": 0.7, "largest_clamped_film_e31f_C_per_m2": 0.11, "largest_harvesting_figure_GPa": 0.14, "e_C_per_m2": {"e15": 0.11, "e24": 0.12, "e31": 0.03, "e32": 0.06, "e33": 0.03}, "d_pC_per_N": {"d15": 5.6, "d24": 5.7, "d31": 0.2, "d32": 0.9, "d33": -0.3}, "elastic_constants_GPa": {"C11": 64.4, "C12": 27.8, "C13": 37.9, "C22": 71.1, "C23": 39.4, "C33": 57.9, "C44": 21.5, "C55": 19.7, "C66": 9.3}}, "structure": {"cell": {"a": 4.399, "b": 8.867, "c": 6.255}, "sites": [["Ag", "2a", 0, 0.1382, 0], ["Al", "2a", 0, 0.6304, 0.0398], ["Te", "2a", 0, 0.3835, 0.2838], ["Te", "2a", 0, 0.8753, 0.2414]], "relaxed_in": "r²SCAN+rVV10", "starting_structure": "a calculated one from the Alexandria database"}, "ground_state": {"method": "r²SCAN+rVV10", "program": "dft", "energy_above_hull_meV_per_atom": 82, "magnetic_order": "none"}, "notes_on_the_results": {"notes": ["The longitudinal e is largest in size along (x, y, z) = (0.00, 0.80, 0.60), at +0.12 C/m². Of that, −0.56 comes from the electrons with the atoms held, and +0.68 from the atoms' shifts.", "A plate's most nearly longitudinal thickness vibration has a coupling k² of up to 0.2%, with the plate's normal along (x, y, z) = (0.00, 0.80, 0.60). Along it, the static permittivity with the cell held is 10.5, and the stiffness against stretching is 75 GPa. A shear thickness vibration's k² is up to 0.7%, with the normal along b. Its motion is along (x, y, z) = (0.00, 0.00, 1.00), with an e of 0.12 C/m² in size and a stiffness at zero field of 21.5 GPa. The static permittivity along that normal is 10.4.", "In a film that its substrate holds in the plane, the transverse coefficient e₃₁,f, which is the charge on its faces for a stretch in the plane, is up to 0.11 C/m² in size, with the film's normal along (x, y, z) = (0.00, 0.79, 0.62). With that normal, e₃₁,f is −0.11 C/m² for a stretch along (x, y, z) = (0.00, −0.62, 0.79), against −0.04 for one across that. Of the −0.11, +0.54 comes from the electrons with the atoms held, and −0.65 from the atoms' shifts. The harvesting figure e₃₁,f²/ε is up to 0.14 GPa, with the normal along (x, y, z) = (0.00, 0.79, 0.62), where the film's relative permittivity is 10.5.", "In size, the largest longitudinal d is 2.4 pC/N, along (x, y, z) = (0.00, 0.82, 0.57). The largest voltage coefficient g of a plate with electrodes on its faces, which is d over the free crystal's permittivity, both along its normal, is 26.2 mV m/N, along (x, y, z) = (0.00, 0.83, 0.56). The largest shear coefficient of any cut is 5.7 pC/N in size, with the field along b, and the shear in a plane that contains the field. The hydrostatic coefficient, which is the polarisation that an equal pressure on all sides gives, is 0.8 pC/N in size. For a field along the polar axis, in whichever sense gives the larger result, the least of the three principal strain coefficients is −0.3 pC/N. That is no further from zero than its error of 0.8 pC/N, so its sign isn't settled.", "The electrons' and the atoms' parts largely cancel, so e and the figures that follow from it are rough.", "The lowest vibration at Γ, at 18 cm⁻¹, is too near zero to tell whether the crystal would distort.", "The remaining notes are on the crystal's structure and ground state.", "The crystal lies 82 meV per atom above another structure of this formula, a measured one (COD 1509169) in space group I-42d."]}, "run_times": {"this_property": ["r²SCAN+rVV10 finite-difference Γ-point phonons with their ground state (8 atoms, 144 k-points): 84 s on 16 vCPUs (AMD EPYC).", "r²SCAN DFPT permittivity and Born charges with their ground state (8 atoms, 144 k-points, further k-points of its own for the field's response): 51 s on 16 vCPUs (AMD EPYC).", "r²SCAN+rVV10 single point with Berry-phase polarisation, 7 runs (8 atoms, 440 k-points): 16 to 33 s each on 16 vCPUs, summing to 2.4 min.", "Together these used 74 vCPU-minutes."]}}